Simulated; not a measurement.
{"material": "amorphous Fe₈₁B₁₄Si₅", "nominal_atomic_percent": {"B": 14.0, "Fe": 81.0, "Si": 5.0}, "how_its_cells_were_made": "The learned potential PET-OMat-S 1.0 cooled 4 melts of about 100 atoms (starting temperature 2400 to 2600 K) at 67 to 72 K/ps, with its pressure corrected to DFT's, to 45% of their starting temperature, and then to 300 K in a few ps. VASP, in r²SCAN at one k-point, with collinear spin from a ferromagnetic start, then relaxed each glass's atoms and volume at 0 K. So fast a quench leaves more disorder than a real glass has, and the composition may really crystallise or unmix.", "cell": "Number 3 of 4. One cell's values scatter about the glass's.", "atoms_in_the_cell": {"B": 14, "Fe": 81, "Si": 5}, "structure": {"method": "A learned potential's quench, relaxed in r²SCAN by VASP.", "cubic_cell_side_angstrom": 10.319, "positions_angstrom": {"B": [[9.02, 9.28, 3.25], [9.75, 2.36, 4.33], [7.17, 5.34, 3.24], [5.77, 4.72, 2.22], [6.61, 3.42, 10.04], [5.8, 8.22, 6.81], [9.42, 4.07, 0.88], [3.91, 7.28, 1.83], [4.92, 7.3, 0.39], [6.1, 3.95, 8.43], [4.44, 9.71, 4.18], [6.51, 6.68, 4.13], [6.37, 1.8, 5.25], [3.08, 6.39, 3.06]], "Fe": [[7.57, 8.56, 7.9], [2.41, 6.71, 5.0], [9.86, 1.45, 8.5], [3.31, 9.11, 8.5], [3.21, 6.49, 9.69], [6.23, 9.87, 5.63], [8.13, 10.26, 9.57], [9.24, 4.53, 3.39], [10.04, 6.45, 5.5], [5.48, 2.81, 1.53], [9.34, 6.97, 7.71], [2.32, 4.25, 9.63], [6.78, 3.23, 3.65], [8.23, 2.87, 5.68], [4.36, 5.04, 8.02], [8.08, 0.81, 4.2], [0.99, 4.47, 1.48], [5.11, 6.42, 6.01], [3.89, 8.73, 6.09], [7.32, 7.55, 5.72], [1.27, 5.51, 7.49], [4.23, 0.76, 0.6], [3.84, 5.06, 1.49], [9.37, 4.5, 7.19], [7.22, 7.04, 9.98], [1.2, 8.32, 6.51], [8.19, 4.85, 9.48], [5.85, 4.04, 6.22], [6.95, 5.83, 7.68], [5.77, 1.93, 7.2], [9.38, 0.21, 1.4], [10.25, 1.01, 5.96], [3.16, 4.68, 5.93], [0.78, 10.04, 9.85], [2.08, 2.23, 5.26], [2.54, 4.36, 3.53], [2.96, 8.76, 0.49], [4.87, 5.23, 3.94], [7.79, 5.26, 5.32], [5.91, 9.17, 10.25], [4.42, 2.9, 4.62], [2.09, 1.76, 9.49], [8.61, 7.18, 3.55], [5.61, 5.23, 10.16], [6.19, 6.82, 2.0], [5.64, 0.98, 3.5], [7.91, 8.6, 1.49], [1.88, 0.33, 1.56], [7.51, 4.44, 1.37], [1.31, 7.86, 8.88], [9.16, 6.26, 1.42], [6.22, 1.41, 9.56], [7.94, 0.65, 6.97], [1.84, 0.38, 7.38], [3.26, 1.1, 3.26], [9.42, 8.2, 9.94], [3.43, 2.84, 7.29], [0.24, 0.4, 3.54], [4.82, 9.27, 2.09], [0.77, 6.21, 3.28], [4.7, 7.68, 3.97], [8.33, 2.37, 0.18], [5.69, 9.89, 7.98], [8.95, 9.15, 5.5], [0.49, 8.42, 4.22], [1.85, 6.65, 1.24], [2.57, 8.6, 3.08], [2.9, 2.77, 1.39], [10.27, 3.61, 9.25], [0.18, 5.89, 9.76], [1.08, 2.52, 3.08], [0.39, 2.22, 0.79], [0.56, 4.16, 5.23], [7.86, 2.83, 8.18], [4.16, 0.81, 5.79], [6.86, 0.64, 1.49], [0.29, 8.45, 1.76], [4.43, 3.06, 9.62], [8.83, 2.4, 2.46], [5.13, 7.44, 8.56], [6.87, 8.97, 3.55]], "Si": [[4.01, 0.99, 8.46], [9.86, 9.47, 7.8], [2.06, 10.11, 5.03], [3.07, 6.94, 7.33], [1.1, 2.92, 7.34]]}}, "density": {"method": "The volume that VASP's r²SCAN gave after the learned potential's quench.", "known_error": "Against 31 measured amorphous metals it was 3% high on average, and its root-mean-square error in a change was 9%.", "g_per_cm3": 7.28}}